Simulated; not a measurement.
{"formula": "K2SnCl4·H2O", "space_group": "Pnma", "property": "Bader charges", "method": {"name": "r²SCAN, with Bader's analysis of the density", "program": "our DFT code", "known_error": "In our tests on over 100 crystals, our DFT code's and VASP's mean charges of an element differed by 0.01 e in the median, and by about 0.3 e at most, in perchlorates, where our DFT code's match a calculation with all the electrons."}, "notes": ["Sites are numbered by element in the order of the structure's list, and are given only where an element's atoms differ by 0.05 e or more.", "A Bader charge is not an oxidation state: in a salt it's usually smaller, and in an alloy it also counts how the atoms share the space.", "Our own script averages the atoms' charges, and gives any maximum of the density on a bond between two like atoms of a non-metal or metalloid to those atoms.", "The values leave out spin–orbit coupling.", "The remaining notes are on the crystal's structure and ground state.", "The gap in r²SCAN is typically 20 to 30% too narrow, by our tests."], "structure": {"cell": {"a": 11.996, "b": 9.142, "c": 8.309}, "sites": [["K", "8d", 0.1856, 0.0189, 0.1411], ["Sn", "4c", 0.012, 0.25, 0.4923], ["O", "4c", 0.0434, 0.25, 0.0568], ["H", "4c", 0.0482, 0.25, 0.9405], ["H", "4c", 0.4639, 0.25, 0.4201], ["Cl", "4c", 0.27, 0.25, 0.4088], ["Cl", "4c", 0.3068, 0.25, 0.9024], ["Cl", "8d", 0.0564, 0.0544, 0.7062]], "relaxed_in": "r²SCAN", "starting_structure": "a measured one from the Crystallography Open Database"}, "values": {"mean_charges_e": {"K": 0.87, "Sn": 1.29, "O": -1.24, "H": 0.6, "Cl": -0.75}, "charges_of_unlike_sites_e": {"Cl1": -0.81, "Cl2": -0.74, "Cl3": -0.72}, "mean_basin_volumes_Å3": {"K": 21.4, "Sn": 24.8, "O": 20.1, "H": 2.5, "Cl": 33.8}}, "ground_state": {"method": "r²SCAN", "program": "our DFT code", "energy_above_hull_meV_per_atom": 0, "magnetic_order": "none"}, "run_times": {"this_property": ["Our DFT code, r²SCAN single point with Bader charges (40 atoms, 54 k-points): 24 s on 16 vCPUs (AMD EPYC)."]}}